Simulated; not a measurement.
{"formula": "Tb2ReB6", "space_group": "Pbam", "property": "electric field gradients and quadrupole couplings", "method": {"name": "r²SCAN", "program": "our DFT code", "known_error": "In our tests on 74 crystals, 83 quadrupole couplings of various elements lay typically 10% from the measured ones, and within 25% four times in five, though small ones can be far off."}, "notes": ["The gradients are for atoms at rest. Vzz is the tensor's principal value of largest size. A coupling is the size of eQVzz/h, for the isotope's tabulated quadrupole moment Q (Stone, IAEA, INDC(NDS)-0833, 2021). A site's number counts its element's sites in the structure's order. The gradients are calculated with harder PAW data than usual, which can change the gradients at elements other than Re by about a tenth.", "Spin–orbit coupling is left out, which can move the gradients at and beside Re. In our tests it moved some heavy elements' by next to nothing, and Bi's in Bi₂Se₃ by over half.", "In our tests on five metals of lanthanides with 4f in the core, each relaxed in both codes, our DFT code's and VASP's gradients at atoms other than the lanthanide and Pt differed by up to a quarter, and small ones and their asymmetries by more.", "Any hyperfine field from the 4f moments of Tb is left out.", "The remaining notes are on the crystal's structure and ground state.", "Tb is calculated as trivalent, with its 4f electrons held in the core, so their moment and levels are left out. Its PAW file is pslibrary's, regenerated with an added f projector that was set by agreement with VASP.", "The ground state's values with spin–orbit coupling are our DFT code's without it, plus the changes that VASP finds in r²SCAN, since our DFT code can't add it with our PAW files that hold 4f electrons in the core."], "caution": "Some of these results are doubtful; see the notes after them.", "values": {"sites": {"Tb1": {"Vzz_1e21_V_per_m2": null}, "Tb2": {"Vzz_1e21_V_per_m2": null}, "Re": {"Vzz_1e21_V_per_m2": 10.5, "asymmetry": 0.33, "Vzz_axis": "at 75° to its shortest bond (to B)", "isotope": "187Re", "quadrupole_coupling_size_MHz": 495, "highest_NQR_line_MHz": 145}, "B1": {"Vzz_1e21_V_per_m2": -0.32, "asymmetry": 0.65, "isotope": "11B", "quadrupole_coupling_size_MHz": 0.313, "highest_NQR_line_MHz": 0.167}, "B2": {"Vzz_1e21_V_per_m2": -0.63, "asymmetry": 0.86, "isotope": "11B", "quadrupole_coupling_size_MHz": 0.623, "highest_NQR_line_MHz": 0.348}, "B3": {"Vzz_1e21_V_per_m2": -0.58, "asymmetry": 0.55, "isotope": "11B", "quadrupole_coupling_size_MHz": 0.569, "highest_NQR_line_MHz": 0.298}, "B4": {"Vzz_1e21_V_per_m2": -0.71, "asymmetry": 0.97, "isotope": "11B", "quadrupole_coupling_size_MHz": 0.695, "highest_NQR_line_MHz": 0.399}, "B5": {"Vzz_1e21_V_per_m2": 0.66, "asymmetry": 0.92, "isotope": "11B", "quadrupole_coupling_size_MHz": 0.646, "highest_NQR_line_MHz": 0.366}, "B6": {"Vzz_1e21_V_per_m2": -0.34, "asymmetry": 0.64, "isotope": "11B", "quadrupole_coupling_size_MHz": 0.334, "highest_NQR_line_MHz": 0.178}}}, "structure": {"cell": {"a": 9.19, "b": 11.574, "c": 3.696}, "sites": [["Tb", "4g", 0.0577, 0.1306, 0], ["Tb", "4g", 0.1762, 0.4141, 0], ["Re", "4g", 0.138, 0.6791, 0], ["B", "4h", 0.0171, 0.2884, 0.5], ["B", "4h", 0.0533, 0.5675, 0.5], ["B", "4h", 0.1002, 0.9719, 0.5], ["B", "4h", 0.1306, 0.8137, 0.5], ["B", "4h", 0.2094, 0.2346, 0.5], ["B", "4h", 0.248, 0.5821, 0.5]], "relaxed_in": "r²SCAN", "starting_structure": "a calculated one from the Materials Project"}, "ground_state": {"method": "r²SCAN", "program": "our DFT code", "energy_above_hull_meV_per_atom": 0, "magnetic_order_without_4f_moments": "none"}, "notes_on_the_results": {"notes": ["In 10²¹ V/m², Vzz comes out as −1.93 (asymmetry 0.43) at Tb1 and −5.61 (asymmetry 0.87) at Tb2. That isn't given as a value, since the 4f electrons are frozen as a round shell, which leaves out their own gradient.", "By Löwdin's projections, Re's d orbitals hold 5.77 electrons, and dxy + dx²−y² − (dxz + dyz)/2 − dz² is −0.01, with z along the axis of Vzz. These counts move charge from anions to cations, so they compare only between sites with like neighbours, and to about 0.03 electron. A positive imbalance makes Vzz more positive, but uneven p orbitals, which aren't counted, often outweigh it.", "At B1, B2, B3, B4, B5 and B6, a coarser mesh of k-points may change the gradient by up to a quarter, or by 0.04 × 10²¹ V/m² where it is small.", "Where the asymmetry is near 1, Vzz's sign and axis say little."]}, "run_times": {"this_property": ["Our DFT code, r²SCAN single point with electric field gradients, 2 runs (36 atoms, 800 eV cutoff): 31 s (144 k-points) and 50 s (240 k-points) on 16 vCPUs (AMD EPYC).", "Our DFT code, r²SCAN single point (36 atoms, 216 k-points): 25 s on 16 vCPUs (AMD EPYC).", "Together these used 28 vCPU-minutes."]}}